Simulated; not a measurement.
{"formula": "YbOs2Si2", "space_group": "I4/mmm", "property": "magnetic ordering temperature, exchange couplings and magnons", "method": {"name": "r²SCAN linear response, with a classical Monte Carlo", "program": "The DFT code and UppASD 6.0.2"}, "notes": ["The spins are turned slightly, with all the electrons free to relax, and the energy is mapped on E = −Σ J e·e over pairs of unit vectors, so a positive J favours parallel spins.", "The response is on a k-mesh of 600 points, with 112 empty bands and a smearing of 0.1 eV.", "The Curie–Weiss temperature is much rougher than an ordering temperature, and can have the wrong sign where couplings compete.", "The remaining notes are on the crystal's structure and ground state.", "r²SCAN binds trivalent Yb too weakly, by about 0.6 eV for each Yb atom beyond its usual error, and divalent YbCl₂ by 0.4, in our tests against measurement. It also puts Yb's filled 4f levels too high, which narrows the gap of a compound of divalent Yb or closes it."], "caution": "Some of these results are doubtful; see the notes after them.", "structure": {"cell": {"a": 4.154, "c": 9.635}, "sites": [["Yb", "2a", 0, 0, 0], ["Os", "4d", 0, 0.5, 0.25], ["Si", "4e", 0, 0, 0.3706]], "relaxed_in": "r²SCAN", "starting_structure": "a calculated one from the Materials Project"}, "values": {"neel_temperature_K": null}, "ground_state": {"method": "r²SCAN", "program": "dft", "energy_above_hull_meV_per_atom": 0, "magnetic_order": "antiferromagnetic", "kind_of_order_is_decided_in_this_method": false}, "notes_on_the_results": {"notes": ["Because of the f moments of Yb, none of the figures below is given as a value.", "In this calculation it is a metal. Its spins are Yb 0.29 μB, with what they induce around them. Spin–orbit coupling is left out, and the functional describes the f moments of Yb badly, so what follows may be far from the truth.", "The chief couplings in meV, each with the first atom's number of such neighbours and how their spins lie: Yb–Yb −0.39 (2 at 4.15 Å, opposed), 0.00 (2 at 4.15 Å, parallel), +0.03 (8 at 5.64 Å, half opposed), −0.06 (4 at 5.88 Å, opposed), +0.15 (8 at 8.15 Å, half opposed), +0.10 (8 at 8.15 Å, half opposed), +0.08 (2 at 8.31 Å, parallel), +0.03 (2 at 8.31 Å, parallel), +0.04 (8 at 9.29 Å, half opposed).", "All of one atom's couplings add up to: Yb +1.36 meV. In such a sum each counts as positive where it favours this order. The model fades them out between 7 and 14 Å, and each sum is of the faded ones, though the chief couplings are given whole. Pairs that the crystal's symmetry relates have different couplings in this order, which no Heisenberg model on a rigid lattice would give. The couplings are therefore averaged, and then add up to: Yb +0.45 meV. In the model, parallel spins lie 0.59 meV per spin below this order, with the structure held.", "Cooled in UppASD, the model ends in another collinear order, 0.59 meV per spin below this order. That gain is 72.4% of the cooled state's energy. In that state the Yb–Yb pairs at 4.15 Å that are opposed in this order have a mean cosine of +1.00, and the Yb–Yb pairs at 8.15 Å that are opposed in this order have a mean cosine of +1.00. That is for the averaged couplings. With those that were calculated, a small turn lowers this order's energy markedly, so a canted state or another order may lie lower.", "In a classical Monte Carlo (UppASD) the cooled state orders at 5.3 K, against 6.3 K in mean field. That state isn't the collinear order that was calculated. Couplings from small turns may not hold so far from the calculated order, so they suggest only that turning some spins would lower it. Moments this small change their size as they turn, which the model leaves out, so the temperatures may be wrong by a factor of two or more. The Curie–Weiss temperature is +6.3 K.", "The remaining notes are on the crystal's structure and ground state.", "The magnetic order is undecided, since the lowest states are too close to rank with confidence. DFT often gives a metal weak moments that the real one lacks, so this one's may not be real.", "Spin–orbit coupling takes the ground state's density of states at the Fermi level from 1.11 to 1.52 per eV per atom. So large a change may come from a sharp peak, and is then unreliable.", "Spin–orbit coupling takes the ground state's largest spin moment from 0.32 to 0.21 μB."]}, "run_times": {"this_property": ["r²SCAN single point (10 atoms, 100 k-points, spin-polarised, light settings): 2.2 min on 4 vCPUs (AMD EPYC).", "r²SCAN single point with exchange couplings (10 atoms, 600 k-points, spin-polarised): 38 min on 16 vCPUs (AMD EPYC).", "UppASD, classical Heisenberg Monte Carlo temperature scan with the model's ground state (2 spins and 142 couplings per cell, supercells of some thousands of spins): 28 s on 16 vCPUs (Intel Xeon).", "Together these used 10 vCPU-hours."]}}